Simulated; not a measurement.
{"formula": "LaN", "space_group": "P6_3mc", "property": "orbital make-up of the electronic states", "method": {"name": "r²SCAN, with Löwdin's projections of the states", "program": "our DFT code", "known_error": "In our tests on 61 crystals, our DFT code and VASP agreed within 0.05 eV on a centre and 1 point on a share nine times in ten, but another choice of orbitals often changes a share by 10 to 60% of itself, and typically moves a centre by 0.1 eV, or by 0.3 for an early metal's d and 0.7 for a metal's p."}, "notes": ["Our DFT code projects the states on free atoms' orbitals, made orthogonal by Löwdin's method, and our own script averages over energy, so counts and shares are approximate.", "A shell's centre is the mean energy of the middle 80% of its filled states, over all its element's atoms, and its marks are the means around their 10% and 90% points. Its count includes its share of the bonds, so a formally empty shell has one too.", "What a shell has below the lowest energy that is counted, as in the 2s bands of N, O and F, is left out, so its count can be short.", "Energies are from the valence-band top, and states are counted down to −12 eV. A shell may have gaps between its marks, so its centre is a mean and needn't be a level. Weight in a distant band can pull a mark far out, and the centre too.", "The shares of the highest filled and the lowest empty state are means over any states that are degenerate with them. Those within 0.3 eV can differ, since a flatter band nearby can outweigh that state.", "The d shell of La is wide enough to take in part of the neighbours' states, so its weight in the filled states can be too high.", "The f shell of La is empty in the free atom, so its count is mixed in from other states, and its weight in the filled states depends much on the projection.", "r²SCAN puts the empty f levels of La too low, so their share of the lowest empty states can be too high.", "The remaining notes are on the crystal's structure and ground state.", "The gap in r²SCAN is typically 20 to 30% too narrow, by our tests."], "caution": "Some of these results are doubtful; see the notes after them.", "values": {"filled_shells": {"La 5d": {"electrons_per_atom": 1.7, "centre_eV": -2.15, "lower_mark_eV": -8.4, "upper_mark_eV": -1.0}, "La 4f": {"electrons_per_atom": 0.2, "centre_eV": -1.55, "lower_mark_eV": -5.4, "upper_mark_eV": -0.8}, "N 2p": {"electrons_per_atom": 3.9, "centre_eV": -1.54, "lower_mark_eV": -2.4, "upper_mark_eV": -0.7}}, "shares_within_0.3_eV_of_the_valence_band_top_percent": {"N 2p": 79, "La 5d": 7, "La 4f": 2, "the rest": 11}, "shares_within_0.3_eV_of_the_conduction_band_bottom_percent": {"La 4f": 21, "N 2p": 3, "La 5d": 2, "the rest": 74}, "shares_of_the_highest_filled_state_percent": {"N 2p": 78, "La 5d": 8, "the rest": 14}, "shares_of_the_lowest_empty_state_percent": {"La 4f": 19, "N 2p": 1, "the rest": 80}}, "structure": {"cell": {"a": 4.157, "c": 5.857}, "sites": [["La", "2b", "1/3", "2/3", 0], ["N", "2b", "1/3", "2/3", 0.4207]], "relaxed_in": "r²SCAN", "starting_structure": "a calculated one from the Alexandria database"}, "ground_state": {"method": "r²SCAN", "program": "our DFT code", "energy_above_hull_meV_per_atom": 26, "magnetic_order": "none"}, "notes_on_the_results": {"notes": ["The rest of the states lies in shells that aren't named, such as most elements' outer s, or in no orbital, as between the atoms. At the conduction-band bottom it is so large that the named shells are a poor description. Most metals' empty p shells aren't projected on, so their neighbours' counts and shares take in part of that weight.", "The remaining notes are on the crystal's structure and ground state.", "The crystal lies 26 meV per atom above another structure of this formula, one from our own calculations in space group I4mm.", "Another structure of this formula, a measured one (COD 1537959) in space group Fm-3m, lies 15 meV per atom below the crystal."]}, "run_times": {"this_property": ["Our DFT code, r²SCAN single point with density of states (4 atoms, 245 k-points, 2,250-point k-mesh for the density of states): 15 s on 4 vCPUs (AMD EPYC)."]}}